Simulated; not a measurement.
{"formula": "ZnSn2F6", "space_group": "P2_1/c", "property": "Seebeck coefficient against doping and temperature", "of": {"carriers": "holes"}, "method": {"name": "Boltzmann equation at a constant relaxation time, on r²SCAN's bands with spin–orbit coupling", "program": "The DFT code and BoltzTraP2 26.3.1", "known_error": "In our only tests with gaps over 1 eV in r²SCAN, on three oxides and TiCoSb, whose gaps reach 2.2 eV, it fell short of all 14 measured coefficients, typically by a third."}, "notes": ["BoltzTraP2 interpolated the bands from 225 k-points that symmetry leaves distinct, and misses further points near the edges by about 1 meV.", "Each mass is that of one parabolic band with as many holes and the same conductivity or Seebeck coefficient.", "The values without an axis are for grains of all orientations side by side. In so low a symmetry the axes are the conductivity's principal ones, which are found anew at each doping and temperature.", "While one sign of carrier conducts, the coefficient depends on how the relaxation time changes with energy, and not on its length. The second set of values has scattering in proportion to the density of states, which in doped crystals missed measurements by more, nearly always falling short, and sometimes had the wrong sign.", "Doping only moves the Fermi level in the static crystal's bands, which is crude at 10²¹ per cm³. Phonon drag and polarons are left out, and whether the crystal can be so doped or so heated isn't calculated.", "The remaining notes are on the crystal's structure and ground state.", "The gap of a halide in r²SCAN is typically 25 to 35% too narrow, by our tests."], "caution": "Some of these results are doubtful; see the notes after them.", "structure": {"cell": {"a": 5.561, "b": 7.785, "c": 9.165, "beta": 124.12}, "sites": [["Zn", "2a", 0, 0, 0], ["Sn", "4e", 0.2749, 0.1281, 0.7435], ["F", "4e", 0.1853, 0.11, 0.2384], ["F", "4e", 0.2889, 0.6965, 0.6062], ["F", "4e", 0.2969, 0.1322, 0.9807]], "relaxed_in": "r²SCAN", "starting_structure": "a calculated one from the Alexandria database"}, "values": {"net_doping_per_cm3": [1e+18, 1e+19, 1e+20, 1e+21], "seebeck_coefficient_microvolt_per_K": {"300 K": [697, 499, 304, 130], "600 K": [774, 576, 378, 183], "900 K": [802, 604, 406, 206]}, "seebeck_coefficient_with_scattering_by_density_of_states_microvolt_per_K": {"300 K": [622, 424, 231, 72], "600 K": [727, 529, 333, 152], "900 K": [789, 591, 393, 205]}, "seebeck_coefficient_by_axis_microvolt_per_K": {"best conducting": {"300 K": [706, 508, 313, 139], "600 K": [781, 582, 384, 188], "900 K": [804, 605, 406, 206]}, "second": {"300 K": [675, 477, 282, 110], "600 K": [761, 563, 366, 176], "900 K": [806, 608, 410, 216]}, "third": {"300 K": [670, 471, 275, 91], "600 K": [736, 538, 340, 144], "900 K": [778, 580, 382, 187]}}, "conductivity_over_relaxation_time_1e18_per_ohm_m_s": {"300 K": [0.011, 0.11, 1.1, 9.6], "600 K": [0.0081, 0.081, 0.8, 7.3], "900 K": [0.0063, 0.063, 0.62, 5.8]}, "conductivity_over_relaxation_time_by_axis_1e18_per_ohm_m_s": {"best conducting": {"300 K": [0.024, 0.24, 2.4, 22], "600 K": [0.019, 0.19, 1.8, 17], "900 K": [0.015, 0.15, 1.5, 14]}, "second": {"300 K": [0.0067, 0.067, 0.65, 4.8], "600 K": [0.0041, 0.041, 0.4, 3.5], "900 K": [0.0031, 0.031, 0.31, 2.8]}, "third": {"300 K": [0.0032, 0.032, 0.31, 2.2], "600 K": [0.0017, 0.017, 0.17, 1.3], "900 K": [0.0011, 0.011, 0.11, 0.97]}}, "fermi_level_below_the_valence_band_top_eV": {"300 K": [-0.15, -0.09, -0.02, 0.06], "600 K": [-0.36, -0.24, -0.12, 0.02], "900 K": [-0.58, -0.4, -0.22, -0.03]}, "conductivity_mass_in_electron_masses": {"300 K": [2.5, 2.5, 2.5, 2.9], "600 K": [3.5, 3.5, 3.5, 3.9], "900 K": [4.5, 4.5, 4.5, 4.9]}, "seebeck_mass_in_electron_masses": {"300 K": [4.8, 4.8, 4.9, 5.0], "600 K": [4.4, 4.4, 4.4, 4.2], "900 K": [3.6, 3.6, 3.6, 3.4]}, "highest_power_factor_over_relaxation_time_1e10_W_per_m_K2_s": {"300 K": 17, "600 K": 24, "900 K": 25}, "doping_at_that_power_factor_per_cm3": {"300 K": 7e+20, "600 K": 1e+21, "900 K": 1e+21}, "seebeck_coefficient_at_that_power_factor_microvolt_per_K": {"300 K": 156, "600 K": 187, "900 K": 206}, "gap_of_these_bands_eV": 4.35}, "ground_state": {"method": "r²SCAN", "program": "dft", "energy_above_hull_meV_per_atom": 22, "magnetic_order": "none"}, "notes_on_the_results": {"notes": ["The bands have a gap of 4.35 eV, against a gap of 4.40 eV without spin–orbit coupling.", "Within 0.3 eV of their top, the valence bands have maxima at the zone-boundary point k = (0, 0.5, 0) (one valley, shared by 2 bands) and at the zone-boundary point k = (0.5, 0, −0.5) (one valley, 0.10 eV lower). Here k is in the reciprocal axes of the conventional cell. Valleys with a barrier of under 15 meV between them count as one.", "The highest power factor is sought among the dopings of 10¹⁷ to 10²¹ per cm³ that give the coefficient the carriers' own sign, and leave the Fermi level within 0.5 eV of the gap. At 900 K it is still rising at one of those limits."]}, "run_times": {"this_property": ["r²SCAN+SOC single point with band energies, 3 runs (18 atoms, 36 k-points): from 15 s (bands at 21 k-points) to 43 s (bands at 202 k-points) on 16 vCPUs (AMD EPYC), summing to 81 s.", "BoltzTraP2, band interpolation and Boltzmann transport (18 atoms, 8 bands, 225 irreducible k-points): 6 s on 4 vCPUs (AMD EPYC).", "BoltzTraP2, band interpolation and search for valleys (18 atoms, 8 bands, 225 irreducible k-points): 4 s on 4 vCPUs (AMD EPYC).", "Together these used 22 vCPU-minutes."]}}